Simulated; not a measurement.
{"formula": "NaVF3", "space_group": "Pnma", "property": "band gap and magnetic moments under pressure", "method": {"name": "r²SCAN+U (U = 1 eV on V), from cells of slightly less and more volume with the shape and atoms relaxed, at 0 K", "program": "dft", "known_error": "In our tests of r²SCAN on nine mostly stiff crystals without moments, the gap's dE/d ln V was on average 1.0 eV from the measured one and its dE/dP 7 meV per GPa, though a soft crystal's error per GPa can be many times that, and those tests say nothing of a magnet's slopes."}, "notes": ["The remaining notes are on the crystal's structure and ground state.", "In our tests on five chlorides and bromides, the gap in r²SCAN with a U was up to 1.5 eV too narrow. We have tested no fluoride, whose gap may be several eV too narrow.", "r²SCAN+U can choose the wrong magnetic order, or give one to a crystal that really has none."], "caution": "The crystal's structure or ground state is in some doubt; see the notes after the results.", "values": {"gap_slope_with_pressure_meV_per_GPa": 39.6, "gap_slope_with_log_volume_eV": -2.84, "least_direct_gap_slope_with_log_volume_eV": -2.94, "log_moment_slope_with_log_volume": 0.05, "hydrostatic_bulk_modulus_GPa": 71.6}, "structure": {"cell": {"a": 5.692, "b": 7.844, "c": 5.451}, "sites": [["Na", "4c", 0.0613, 0.25, 0.4822], ["V", "4a", 0, 0, 0], ["F", "4c", 0.4481, 0.25, 0.6193], ["F", "8d", 0.196, 0.5625, 0.6912]], "relaxed_in": "r²SCAN+U (U = 1 eV on V)", "starting_structure": "a calculated one from the Alexandria database"}, "ground_state": {"method": "r²SCAN+U", "program": "dft", "energy_above_hull_meV_per_atom": 0, "band_gap_eV": 2.63, "magnetic_order": "antiferromagnetic"}, "notes_on_the_results": {"notes": ["With 2% less and more volume (steps of 0.02 in ln V), and the shape and atoms relaxed, in the same magnetic order, the pressure changes by +1.49 and −1.37 GPa, which is a bulk modulus of 71.6 GPa. Each 1% of volume changes a by 0.21%, b by 0.38% and c by 0.41%.", "The r²SCAN+U gap changes by +58 meV when squeezed and by −55 meV when stretched, so dE/d ln V is −2.84 eV and dE/dP is 39.6 meV per GPa.", "The least direct gap changes by +61 meV when squeezed and by −57 meV when stretched, so its dE/d ln V is −2.94 eV and its dE/dP is 41.1 meV per GPa.", "The integral of the spin density's size, which is 0.60 μB per atom, changes by −0.10% when squeezed and by +0.09% when stretched, so d ln m/d ln V is 0.05.", "The remaining notes are on the crystal's structure and ground state.", "In rougher runs, whose k-points may differ, another magnetic order lies only 2.2 meV per V above the one that is given, and has a gap in r²SCAN+U that is about 0.3 eV narrower."]}, "run_times": {"this_property": ["r²SCAN+U relaxation in a fixed cell, 6 runs (20 atoms, 150 k-points, spin-polarised): from 28 s to 2.0 min (both of those: 4 steps) on 16 vCPUs, summing to 5.2 min.", "r²SCAN+U single point with band energies, 3 runs (20 atoms, 150 k-points, spin-polarised): from 21 s (bands at 79 k-points) to 33 s (bands at 62 k-points) on 16 vCPUs (Intel Xeon), summing to 76 s.", "Together these used 1.7 vCPU-hours."]}}